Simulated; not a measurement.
{"material": "amorphous Ta₀.₆Ti₀.₄O₁.₉₇N₀.₂₂ on 4H-SiC", "family": "amorphous insulators on GaN and silicon carbide", "design": {"channel": "4H-SiC", "host": "Ta", "guest": "Ti", "share": 0.4, "nitrogen": 0.1}, "what": "one periodic stack of amorphous Ta₀.₆Ti₀.₄O₁.₉₇N₀.₂₂ and 4H-SiC(0001), with two interfaces", "formula": "Ta18Ti12C120H24N8O69Si120", "method": "Quenched from the melt with the learned potential PET-MAD, and partly relaxed in r²SCAN with the channel's inner planes held. The barriers use this stack's line-up, HSE06 edges for the channel, and dielectric-dependent PBE0 edges for the vibrating glass. The channel is two mirrored halves, whose backs are capped with hydrogen and face each other across a gap.", "check_against_measurements": {"summary": "Barriers for holes were compared with 18 photoemission values from three groups, mostly of simple oxides on GaN. A change of insulator within one group's values was 0.63 eV off, against 1.03 eV for predicting no change, but among the metal oxides alone it was hardly better than predicting no change. Barriers for electrons failed the same check (1.6 eV off, no better than no change), and oxynitrides, the interface's own dipole and the other properties are unchecked.", "properties": {"barrier for holes": {"bar": "missed, with an error in a change of 0.63 eV, where 0.5 was allowed and predicting no change gives 1.03", "least_change_taken_as_resolved": "0.65 eV"}}, "failed": {"barrier for electrons": "an error in a change of 1.63 eV, against a bar of 0.50 and 1.60 for predicting no change"}}, "caveats": ["The hybrid's gaps of these glasses can miss those of real films by about 2 eV either way. Silica's is 9.9 eV against a measured 8.9 (Afanas'ev and Stesmans, 2000), and MgO's barriers on GaN are 2.3 eV for holes and 0.1 for electrons, against a measured 1.2 and 2.8 (Supardan and colleagues, 2019)."], "caution": "Some of these results are doubtful; see the notes after them.", "quench_ps": 13.8, "barriers_ev": {"electrons": -0.326, "holes": 1.756}, "r2scan_gap_at_one_k_point_ev": 1.639, "largest_force_left_ev_angstrom": 0.32, "structure_from_learned_potential": {"lattice_angstrom": [[9.228, 5.328, 0.0], [-9.228, 5.328, 0.0], [0.0, 0.0, 45.446]], "sites_fractional": [["Si", 0.9975, 0.4985, 0.6026], ["Si", 0.1624, 0.8322, 0.6028], ["Si", 0.9999, 0.9994, 0.6024], ["Si", 0.1659, 0.3328, 0.604], ["Si", 0.3273, 0.6639, 0.6035], ["Si", 0.3322, 0.1683, 0.6031], ["Si", 0.4981, 0.4987, 0.6041], ["Si", 0.6662, 0.834, 0.6022], ["Si", 0.5001, 0.9998, 0.6034], ["Si", 0.6659, 0.3338, 0.602], ["Si", 0.837, 0.6706, 0.6032], ["Si", 0.8303, 0.1671, 0.6029], ["C", 0.1633, 0.6654, 0.5892], ["C", 0.333, 0.0004, 0.5904], ["C", 0.1657, 0.1675, 0.5893], ["C", 0.3322, 0.4997, 0.5897], ["C", 0.4964, 0.831, 0.5897], ["C", 0.4995, 0.3339, 0.5893], ["C", 0.6656, 0.6657, 0.5903], ["C", 0.8332, 0.0017, 0.5893], ["C", 0.6647, 0.1663, 0.5887], ["C", 0.833, 0.501, 0.5892], ["C", 0.9997, 0.8349, 0.5877], ["C", 0.9992, 0.3323, 0.5896], ["Si", 0.1658, 0.6663, 0.5477], ["Si", 0.3333, 0.0002, 0.5481], ["Si", 0.1665, 0.167, 0.5478], ["Si", 0.3332, 0.4999, 0.548], ["Si", 0.4989, 0.8326, 0.5479], ["Si", 0.4998, 0.3335, 0.5477], ["Si", 0.6663, 0.6662, 0.5481], ["Si", 0.8335, 0.0005, 0.5476], ["Si", 0.6661, 0.1664, 0.5475], ["Si", 0.8336, 0.5005, 0.5476], ["Si", 0.9999, 0.8336, 0.5472], ["Si", 0.0, 0.333, 0.5478], ["C", 0.1667, 0.5, 0.5339], ["C", 0.3333, 0.8333, 0.5339], ["C", 0.1667, 1.0, 0.5339], ["C", 0.3333, 0.3333, 0.5339], ["C", 0.5, 0.6667, 0.5339], ["C", 0.5, 0.1667, 0.5339], ["C", 0.6667, 0.5, 0.5339], ["C", 0.8333, 0.8333, 0.5339], ["C", 0.6667, 1.0, 0.5339], ["C", 0.8333, 0.3333, 0.5339], ["C", 0.0, 0.6667, 0.5339], ["C", 0.0, 0.1667, 0.5339], ["Si", 0.1667, 0.5, 0.4922], ["Si", 0.3333, 0.8333, 0.4922], ["Si", 0.1667, 1.0, 0.4922], ["Si", 0.3333, 0.3333, 0.4922], ["Si", 0.5, 0.6667, 0.4922], ["Si", 0.5, 0.1667, 0.4922], ["Si", 0.6667, 0.5, 0.4922], ["Si", 0.8333, 0.8333, 0.4922], ["Si", 0.6667, 1.0, 0.4922], ["Si", 0.8333, 0.3333, 0.4922], ["Si", 0.0, 0.6667, 0.4922], ["Si", 0.0, 0.1667, 0.4922], ["C", 0.1667, 0.6667, 0.4783], ["C", 0.3333, 0.0, 0.4783], ["C", 0.1667, 0.1667, 0.4783], ["C", 0.3333, 0.5, 0.4783], ["C", 0.5, 0.8333, 0.4783], ["C", 0.5, 0.3333, 0.4783], ["C", 0.6667, 0.6667, 0.4783], ["C", 0.8333, 0.0, 0.4783], ["C", 0.6667, 0.1667, 0.4783], ["C", 0.8333, 0.5, 0.4783], ["C", 0.0, 0.8333, 0.4783], ["C", 0.0, 0.3333, 0.4783], ["Si", 0.1667, 0.6667, 0.4368], ["Si", 0.3333, 0.0, 0.4368], ["Si", 0.1667, 0.1667, 0.4368], ["Si", 0.3333, 0.5, 0.4368], ["Si", 0.5, 0.8333, 0.4368], ["Si", 0.5, 0.3333, 0.4368], ["Si", 0.6667, 0.6667, 0.4368], ["Si", 0.8333, 0.0, 0.4368], ["Si", 0.6667, 0.1667, 0.4368], ["Si", 0.8333, 0.5, 0.4368], ["Si", 0.0, 0.8333, 0.4368], ["Si", 0.0, 0.3333, 0.4368], ["C", 1.0, 0.5, 0.4231], ["C", 0.1667, 0.8333, 0.4231], ["C", 0.0, 0.0, 0.4231], ["C", 0.1667, 0.3333, 0.4231], ["C", 0.3333, 0.6667, 0.4231], ["C", 0.3333, 0.1667, 0.4231], ["C", 0.5, 0.5, 0.4231], ["C", 0.6667, 0.8333, 0.4231], ["C", 0.5, 1.0, 0.4231], ["C", 0.6667, 0.3333, 0.4231], ["C", 0.8333, 0.6667, 0.4231], ["C", 0.8333, 0.1667, 0.4231], ["Si", 1.0, 0.5, 0.3814], ["Si", 0.1667, 0.8333, 0.3814], ["Si", 0.0, 0.0, 0.3814], ["Si", 0.1667, 0.3333, 0.3814], ["Si", 0.3333, 0.6667, 0.3814], ["Si", 0.3333, 0.1667, 0.3814], ["Si", 0.5, 0.5, 0.3814], ["Si", 0.6667, 0.8333, 0.3814], ["Si", 0.5, 1.0, 0.3814], ["Si", 0.6667, 0.3333, 0.3814], ["Si", 0.8333, 0.6667, 0.3814], ["Si", 0.8333, 0.1667, 0.3814], ["C", 0.1667, 0.6667, 0.3675], ["C", 0.3333, 0.0, 0.3675], ["C", 0.1667, 0.1667, 0.3675], ["C", 0.3333, 0.5, 0.3675], ["C", 0.5, 0.8333, 0.3675], ["C", 0.5, 0.3333, 0.3675], ["C", 0.6667, 0.6667, 0.3675], ["C", 0.8333, 0.0, 0.3675], ["C", 0.6667, 0.1667, 0.3675], ["C", 0.8333, 0.5, 0.3675], ["C", 0.0, 0.8333, 0.3675], ["C", 0.0, 0.3333, 0.3675], ["H", 0.1667, 0.6667, 0.344], ["H", 0.3333, 0.0, 0.344], ["H", 0.1667, 0.1667, 0.344], ["H", 0.3333, 0.5, 0.344], ["H", 0.5, 0.8333, 0.344], ["H", 0.5, 0.3333, 0.344], ["H", 0.6667, 0.6667, 0.344], ["H", 0.8333, 0.0, 0.344], ["H", 0.6667, 0.1667, 0.344], ["H", 0.8333, 0.5, 0.344], ["H", 0.0, 0.8333, 0.344], ["H", 0.0, 0.3333, 0.344], ["Si", 0.9955, 0.5014, 0.9996], ["Si", 0.1664, 0.8372, 0.001], ["Si", 0.0012, 0.0074, 0.9993], ["Si", 0.1666, 0.3363, 0.9999], ["Si", 0.3318, 0.669, 0.9999], ["Si", 0.3373, 0.172, 0.9991], ["Si", 0.5004, 0.5035, 0.0012], ["Si", 0.6678, 0.8383, 0.0003], ["Si", 0.5, 0.0063, 0.9987], ["Si", 0.6675, 0.3397, 0.9991], ["Si", 0.8343, 0.6721, 0.0003], ["Si", 0.8341, 0.1728, 0.9991], ["C", 0.1648, 0.668, 0.0142], ["C", 0.3343, 0.0041, 0.0136], ["C", 0.1695, 0.1708, 0.0133], ["C", 0.3328, 0.5028, 0.0135], ["C", 0.4996, 0.8378, 0.0126], ["C", 0.501, 0.3369, 0.0142], ["C", 0.6666, 0.6712, 0.0145], ["C", 0.8337, 0.006, 0.0138], ["C", 0.6674, 0.1713, 0.0129], ["C", 0.8323, 0.5041, 0.0141], ["C", 0.0003, 0.8393, 0.0137], ["C", 0.0, 0.3365, 0.0137], ["Si", 0.1661, 0.6665, 0.0553], ["Si", 0.3338, 0.0009, 0.0552], ["Si", 0.1673, 0.1672, 0.055], ["Si", 0.3329, 0.5003, 0.0553], ["Si", 0.4998, 0.8344, 0.0549], ["Si", 0.5003, 0.3337, 0.0554], ["Si", 0.6669, 0.6674, 0.0556], ["Si", 0.8335, 0.0013, 0.0552], ["Si", 0.6669, 0.1674, 0.0548], ["Si", 0.833, 0.5006, 0.0553], ["Si", 1.0, 0.8344, 0.0552], ["Si", 0.9998, 0.3337, 0.0552], ["C", 0.1667, 0.5, 0.0691], ["C", 0.3333, 0.8333, 0.0691], ["C", 0.1667, 1.0, 0.0691], ["C", 0.3333, 0.3333, 0.0691], ["C", 0.5, 0.6667, 0.0691], ["C", 0.5, 0.1667, 0.0691], ["C", 0.6667, 0.5, 0.0691], ["C", 0.8333, 0.8333, 0.0691], ["C", 0.6667, 1.0, 0.0691], ["C", 0.8333, 0.3333, 0.0691], ["C", 0.0, 0.6667, 0.0691], ["C", 0.0, 0.1667, 0.0691], ["Si", 0.1667, 0.5, 0.1108], ["Si", 0.3333, 0.8333, 0.1108], ["Si", 0.1667, 1.0, 0.1108], ["Si", 0.3333, 0.3333, 0.1108], ["Si", 0.5, 0.6667, 0.1108], ["Si", 0.5, 0.1667, 0.1108], ["Si", 0.6667, 0.5, 0.1108], ["Si", 0.8333, 0.8333, 0.1108], ["Si", 0.6667, 1.0, 0.1108], ["Si", 0.8333, 0.3333, 0.1108], ["Si", 0.0, 0.6667, 0.1108], ["Si", 0.0, 0.1667, 0.1108], ["C", 0.1667, 0.6667, 0.1247], ["C", 0.3333, 0.0, 0.1247], ["C", 0.1667, 0.1667, 0.1247], ["C", 0.3333, 0.5, 0.1247], ["C", 0.5, 0.8333, 0.1247], ["C", 0.5, 0.3333, 0.1247], ["C", 0.6667, 0.6667, 0.1247], ["C", 0.8333, 0.0, 0.1247], ["C", 0.6667, 0.1667, 0.1247], ["C", 0.8333, 0.5, 0.1247], ["C", 0.0, 0.8333, 0.1247], ["C", 0.0, 0.3333, 0.1247], ["Si", 0.1667, 0.6667, 0.1662], ["Si", 0.3333, 0.0, 0.1662], ["Si", 0.1667, 0.1667, 0.1662], ["Si", 0.3333, 0.5, 0.1662], ["Si", 0.5, 0.8333, 0.1662], ["Si", 0.5, 0.3333, 0.1662], ["Si", 0.6667, 0.6667, 0.1662], ["Si", 0.8333, 0.0, 0.1662], ["Si", 0.6667, 0.1667, 0.1662], ["Si", 0.8333, 0.5, 0.1662], ["Si", 0.0, 0.8333, 0.1662], ["Si", 0.0, 0.3333, 0.1662], ["C", 1.0, 0.5, 0.1799], ["C", 0.1667, 0.8333, 0.1799], ["C", 0.0, 0.0, 0.1799], ["C", 0.1667, 0.3333, 0.1799], ["C", 0.3333, 0.6667, 0.1799], ["C", 0.3333, 0.1667, 0.1799], ["C", 0.5, 0.5, 0.1799], ["C", 0.6667, 0.8333, 0.1799], ["C", 0.5, 1.0, 0.1799], ["C", 0.6667, 0.3333, 0.1799], ["C", 0.8333, 0.6667, 0.1799], ["C", 0.8333, 0.1667, 0.1799], ["Si", 1.0, 0.5, 0.2216], ["Si", 0.1667, 0.8333, 0.2216], ["Si", 0.0, 0.0, 0.2216], ["Si", 0.1667, 0.3333, 0.2216], ["Si", 0.3333, 0.6667, 0.2216], ["Si", 0.3333, 0.1667, 0.2216], ["Si", 0.5, 0.5, 0.2216], ["Si", 0.6667, 0.8333, 0.2216], ["Si", 0.5, 1.0, 0.2216], ["Si", 0.6667, 0.3333, 0.2216], ["Si", 0.8333, 0.6667, 0.2216], ["Si", 0.8333, 0.1667, 0.2216], ["C", 0.1667, 0.6667, 0.2355], ["C", 0.3333, 0.0, 0.2355], ["C", 0.1667, 0.1667, 0.2355], ["C", 0.3333, 0.5, 0.2355], ["C", 0.5, 0.8333, 0.2355], ["C", 0.5, 0.3333, 0.2355], ["C", 0.6667, 0.6667, 0.2355], ["C", 0.8333, 0.0, 0.2355], ["C", 0.6667, 0.1667, 0.2355], ["C", 0.8333, 0.5, 0.2355], ["C", 0.0, 0.8333, 0.2355], ["C", 0.0, 0.3333, 0.2355], ["H", 0.1667, 0.6667, 0.259], ["H", 0.3333, 0.0, 0.259], ["H", 0.1667, 0.1667, 0.259], ["H", 0.3333, 0.5, 0.259], ["H", 0.5, 0.8333, 0.259], ["H", 0.5, 0.3333, 0.259], ["H", 0.6667, 0.6667, 0.259], ["H", 0.8333, 0.0, 0.259], ["H", 0.6667, 0.1667, 0.259], ["H", 0.8333, 0.5, 0.259], ["H", 0.0, 0.8333, 0.259], ["H", 0.0, 0.3333, 0.259], ["O", 0.0434, 0.1611, 0.7291], ["O", 0.3175, 0.6655, 0.964], ["O", 0.7363, 0.0094, 0.7438], ["Ti", 0.0071, 0.847, 0.6594], ["O", 0.0443, 0.3325, 0.7991], ["O", 0.8579, 0.688, 0.6385], ["O", 0.5175, 0.9975, 0.6394], ["O", 0.1665, 0.8284, 0.9652], ["O", 0.3111, 0.4984, 0.6909], ["O", 0.9537, 0.248, 0.8545], ["O", 0.8244, 0.8998, 0.8588], ["Ta", 0.6491, 0.9737, 0.6652], ["O", 0.8789, 0.7786, 0.6921], ["N", 0.9838, 0.3575, 0.6923], ["Ti", 0.6599, 0.8349, 0.7629], ["O", 0.2416, 0.3082, 0.8486], ["Ta", 0.3138, 0.7218, 0.8333], ["Ta", 0.6476, 0.4034, 0.8765], ["O", 0.3309, 0.1878, 0.639], ["O", 0.4996, 0.7354, 0.8467], ["O", 0.2276, 0.0427, 0.7509], ["O", 0.4851, 0.698, 0.7467], ["Ta", 0.1692, 0.857, 0.8879], ["O", 0.5175, 0.3563, 0.912], ["Ti", 0.3362, 0.3308, 0.6615], ["Ti", 0.4761, 0.6468, 0.7085], ["N", 0.8586, 0.4488, 0.7985], ["O", 0.3397, 0.8884, 0.7455], ["O", 0.53, 0.1866, 0.7711], ["Ti", 0.1569, 0.6663, 0.949], ["N", 0.9872, 0.5027, 0.9618], ["O", 0.6803, 0.8444, 0.9644], ["Ta", 0.2025, 0.4504, 0.777], ["O", 0.9793, 0.3359, 0.9138], ["O", 0.1967, 0.543, 0.858], ["Ti", 0.7349, 0.3147, 0.7719], ["O", 0.1551, 0.6469, 0.6959], ["O", 0.7399, 0.1753, 0.8], ["Ti", 0.877, 0.3046, 0.8215], ["O", 0.828, 0.0201, 0.6859], ["Ta", 0.6536, 0.5163, 0.9399], ["O", 0.6744, 0.8279, 0.8021], ["Ti", 0.8351, 0.363, 0.9326], ["O", 0.6878, 0.6804, 0.9158], ["O", 0.6392, 0.5585, 0.8597], ["O", 0.331, 0.022, 0.9103], ["Ta", 0.1854, 0.8153, 0.7179], ["O", 0.3252, 0.5993, 0.801], ["O", 0.1595, 0.9273, 0.6908], ["O", 0.2969, 0.6459, 0.6393], ["O", 0.1528, 0.323, 0.9638], ["O", 0.119, 0.6798, 0.8164], ["Ta", 0.0048, 0.1883, 0.9382], ["O", 0.153, 0.0226, 0.8647], ["O", 0.5982, 0.579, 0.7067], ["Ti", 0.2299, 0.1961, 0.7338], ["O", 0.5269, 0.8202, 0.6902], ["O", 0.4845, 0.4816, 0.6403], ["O", 0.4903, 0.2504, 0.8564], ["O", 0.0034, 0.9906, 0.6385], ["Ta", 0.4839, 0.1533, 0.9349], ["Ta", 0.8247, 0.8413, 0.9399], ["Ta", 0.9643, 0.4931, 0.7245], ["O", 0.3571, 0.177, 0.9634], ["O", 0.9921, 0.478, 0.6395], ["O", 0.1334, 0.5197, 0.7474], ["O", 0.2894, 0.3507, 0.7599], ["O", 0.8122, 0.4231, 0.8527], ["O", 0.1102, 0.2009, 0.9009], ["Ta", 0.7939, 0.6479, 0.722], ["O", 0.7642, 0.4637, 0.7424], ["Ta", 0.8104, 0.3348, 0.6664], ["O", 0.502, 0.0266, 0.9625], ["Ta", 0.9275, 0.6124, 0.8289], ["N", 0.988, 0.0191, 0.9619], ["O", 0.8612, 0.2973, 0.744], ["Ta", 0.1636, 0.4943, 0.6661], ["N", 0.8214, 0.6801, 0.9628], ["O", 0.8147, 0.1706, 0.6391], ["O", 0.846, 0.1911, 0.9623], ["O", 0.3904, 0.8921, 0.8047], ["Ta", 0.8734, 0.1506, 0.7169], ["Ta", 0.6821, 0.7457, 0.8388], ["O", 0.6565, 0.2126, 0.9115], ["O", 0.6951, 0.1621, 0.6892], ["Ti", 0.2989, 0.1771, 0.8443], ["O", 0.7969, 0.4916, 0.9105], ["O", 0.6802, 0.3374, 0.6381], ["O", 0.3004, 0.8511, 0.8612], ["N", 0.003, 0.6947, 0.7353], ["O", 0.5072, 0.5041, 0.9653], ["O", 0.6706, 0.8524, 0.638], ["O", 0.819, 0.6969, 0.8171], ["O", 0.8522, 0.011, 0.9137], ["O", 0.3227, 0.2541, 0.6992], ["N", 0.176, 0.345, 0.6426], ["Ti", 0.1201, 0.356, 0.8715], ["Ti", 0.9816, 0.0078, 0.885], ["O", 0.0035, 0.7224, 0.8644], ["O", 0.2886, 0.0971, 0.8085], ["O", 0.9985, 0.8816, 0.9087], ["O", 0.8334, 0.4916, 0.6905], ["O", 0.1471, 0.8267, 0.6383], ["Ta", 0.3624, 0.0174, 0.7793], ["O", 0.1554, 0.7041, 0.9106], ["O", 0.7715, 0.7608, 0.7508], ["N", 0.669, 0.3485, 0.9611]]}, "structure_after_r2scan": {"lattice_angstrom": [[9.228, 5.328, 0.0], [-9.228, 5.328, 0.0], [0.0, 0.0, 45.446]], "sites_fractional": [["Si", 0.9989, 0.4953, 0.6027], ["Si", 0.1636, 0.8292, 0.6027], ["Si", 0.0015, 0.9963, 0.6026], ["Si", 0.1681, 0.3299, 0.6035], ["Si", 0.329, 0.6614, 0.6031], ["Si", 0.3337, 0.1652, 0.6025], ["Si", 0.5001, 0.4964, 0.6036], ["Si", 0.6672, 0.8307, 0.6018], ["Si", 0.5016, 0.9963, 0.6038], ["Si", 0.6681, 0.3312, 0.6027], ["Si", 0.8378, 0.6678, 0.6033], ["Si", 0.8317, 0.1637, 0.6026], ["C", 0.1643, 0.6628, 0.5892], ["C", 0.3345, 0.9973, 0.5905], ["C", 0.1666, 0.1643, 0.5891], ["C", 0.3342, 0.4978, 0.5894], ["C", 0.4978, 0.8288, 0.5896], ["C", 0.5019, 0.3315, 0.5893], ["C", 0.6672, 0.6635, 0.5901], ["C", 0.8345, 0.9988, 0.5893], ["C", 0.6656, 0.1637, 0.589], ["C", 0.8343, 0.4985, 0.5896], ["C", 0.0006, 0.8321, 0.5878], ["C", 0.0003, 0.3297, 0.5896], ["Si", 0.1657, 0.6657, 0.5476], ["Si", 0.3337, 0.9996, 0.5481], ["Si", 0.1664, 0.1663, 0.5477], ["Si", 0.3335, 0.4996, 0.5479], ["Si", 0.4991, 0.8323, 0.5478], ["Si", 0.5005, 0.3331, 0.5477], ["Si", 0.6666, 0.6658, 0.548], ["Si", 0.8339, 0.0001, 0.5476], ["Si", 0.6661, 0.166, 0.5476], ["Si", 0.8338, 0.5, 0.5478], ["Si", 0.0, 0.8331, 0.5472], ["Si", 0.0002, 0.3325, 0.5477], ["C", 0.1667, 0.5, 0.5339], ["C", 0.3333, 0.8333, 0.5339], ["C", 0.1667, 1.0, 0.5339], ["C", 0.3333, 0.3333, 0.5339], ["C", 0.5, 0.6667, 0.5339], ["C", 0.5, 0.1667, 0.5339], ["C", 0.6667, 0.5, 0.5339], ["C", 0.8333, 0.8333, 0.5339], ["C", 0.6667, 1.0, 0.5339], ["C", 0.8333, 0.3333, 0.5339], ["C", 0.0, 0.6667, 0.5339], ["C", 0.0, 0.1667, 0.5339], ["Si", 0.1667, 0.5, 0.4922], ["Si", 0.3333, 0.8333, 0.4922], ["Si", 0.1667, 1.0, 0.4922], ["Si", 0.3333, 0.3333, 0.4922], ["Si", 0.5, 0.6667, 0.4922], ["Si", 0.5, 0.1667, 0.4922], ["Si", 0.6667, 0.5, 0.4922], ["Si", 0.8333, 0.8333, 0.4922], ["Si", 0.6667, 1.0, 0.4922], ["Si", 0.8333, 0.3333, 0.4922], ["Si", 0.0, 0.6667, 0.4922], ["Si", 0.0, 0.1667, 0.4922], ["C", 0.1667, 0.6667, 0.4783], ["C", 0.3333, 0.0, 0.4783], ["C", 0.1667, 0.1667, 0.4783], ["C", 0.3333, 0.5, 0.4783], ["C", 0.5, 0.8333, 0.4783], ["C", 0.5, 0.3333, 0.4783], ["C", 0.6667, 0.6667, 0.4783], ["C", 0.8333, 0.0, 0.4783], ["C", 0.6667, 0.1667, 0.4783], ["C", 0.8333, 0.5, 0.4783], ["C", 0.0, 0.8333, 0.4783], ["C", 0.0, 0.3333, 0.4783], ["Si", 0.1667, 0.6667, 0.4368], ["Si", 0.3333, 0.0, 0.4368], ["Si", 0.1667, 0.1667, 0.4368], ["Si", 0.3333, 0.5, 0.4368], ["Si", 0.5, 0.8333, 0.4368], ["Si", 0.5, 0.3333, 0.4368], ["Si", 0.6667, 0.6667, 0.4368], ["Si", 0.8333, 0.0, 0.4368], ["Si", 0.6667, 0.1667, 0.4368], ["Si", 0.8333, 0.5, 0.4368], ["Si", 0.0, 0.8333, 0.4368], ["Si", 0.0, 0.3333, 0.4368], ["C", 1.0, 0.5, 0.4231], ["C", 0.1667, 0.8333, 0.4231], ["C", 0.0, 0.0, 0.4231], ["C", 0.1667, 0.3333, 0.4231], ["C", 0.3333, 0.6667, 0.4231], ["C", 0.3333, 0.1667, 0.4231], ["C", 0.5, 0.5, 0.4231], ["C", 0.6667, 0.8333, 0.4231], ["C", 0.5, 1.0, 0.4231], ["C", 0.6667, 0.3333, 0.4231], ["C", 0.8333, 0.6667, 0.4231], ["C", 0.8333, 0.1667, 0.4231], ["Si", 1.0, 0.5, 0.3814], ["Si", 0.1667, 0.8333, 0.3814], ["Si", 0.0, 0.0, 0.3814], ["Si", 0.1667, 0.3333, 0.3814], ["Si", 0.3333, 0.6667, 0.3814], ["Si", 0.3333, 0.1667, 0.3814], ["Si", 0.5, 0.5, 0.3814], ["Si", 0.6667, 0.8333, 0.3814], ["Si", 0.5, 1.0, 0.3814], ["Si", 0.6667, 0.3333, 0.3814], ["Si", 0.8333, 0.6667, 0.3814], ["Si", 0.8333, 0.1667, 0.3814], ["C", 0.1667, 0.6667, 0.3675], ["C", 0.3333, 0.0, 0.3675], ["C", 0.1667, 0.1667, 0.3675], ["C", 0.3333, 0.5, 0.3675], ["C", 0.5, 0.8333, 0.3675], ["C", 0.5, 0.3333, 0.3675], ["C", 0.6667, 0.6667, 0.3675], ["C", 0.8333, 0.0, 0.3675], ["C", 0.6667, 0.1667, 0.3675], ["C", 0.8333, 0.5, 0.3675], ["C", 0.0, 0.8333, 0.3675], ["C", 0.0, 0.3333, 0.3675], ["H", 0.1667, 0.6667, 0.344], ["H", 0.3333, 0.0, 0.344], ["H", 0.1667, 0.1667, 0.344], ["H", 0.3333, 0.5, 0.344], ["H", 0.5, 0.8333, 0.344], ["H", 0.5, 0.3333, 0.344], ["H", 0.6667, 0.6667, 0.344], ["H", 0.8333, 0.0, 0.344], ["H", 0.6667, 0.1667, 0.344], ["H", 0.8333, 0.5, 0.344], ["H", 0.0, 0.8333, 0.344], ["H", 0.0, 0.3333, 0.344], ["Si", 0.9951, 0.4992, 0.0006], ["Si", 0.1658, 0.8363, 0.0012], ["Si", 1.0, 0.0051, 0.9994], ["Si", 0.1653, 0.3339, 0.9998], ["Si", 0.3328, 0.6674, 0.0001], ["Si", 0.3352, 0.1698, 0.9997], ["Si", 0.5, 0.5014, 0.0012], ["Si", 0.6679, 0.8365, 0.0003], ["Si", 0.4998, 0.0045, 0.9991], ["Si", 0.6655, 0.3355, 0.9993], ["Si", 0.8327, 0.6693, 0.0003], ["Si", 0.8332, 0.1696, 0.9997], ["C", 0.1653, 0.6673, 0.0141], ["C", 0.3336, 0.0025, 0.0137], ["C", 0.1683, 0.1692, 0.0132], ["C", 0.3322, 0.5006, 0.0132], ["C", 0.4999, 0.8364, 0.0124], ["C", 0.4998, 0.3348, 0.0142], ["C", 0.6658, 0.6693, 0.0144], ["C", 0.833, 0.0036, 0.0139], ["C", 0.6667, 0.1688, 0.0132], ["C", 0.8309, 0.5015, 0.014], ["C", 0.9995, 0.8372, 0.0136], ["C", 0.9998, 0.3346, 0.0139], ["Si", 0.1661, 0.6662, 0.0555], ["Si", 0.3336, 0.0006, 0.0553], ["Si", 0.167, 0.1669, 0.0551], ["Si", 0.3327, 0.4997, 0.0552], ["Si", 0.5001, 0.8341, 0.0549], ["Si", 0.5002, 0.3333, 0.0554], ["Si", 0.6667, 0.6671, 0.0555], ["Si", 0.8333, 0.0007, 0.0553], ["Si", 0.6667, 0.167, 0.055], ["Si", 0.8325, 0.5, 0.0554], ["Si", 0.9997, 0.8341, 0.0553], ["Si", 0.9998, 0.3333, 0.0553], ["C", 0.1667, 0.5, 0.0691], ["C", 0.3333, 0.8333, 0.0691], ["C", 0.1667, 1.0, 0.0691], ["C", 0.3333, 0.3333, 0.0691], ["C", 0.5, 0.6667, 0.0691], ["C", 0.5, 0.1667, 0.0691], ["C", 0.6667, 0.5, 0.0691], ["C", 0.8333, 0.8333, 0.0691], ["C", 0.6667, 1.0, 0.0691], ["C", 0.8333, 0.3333, 0.0691], ["C", 0.0, 0.6667, 0.0691], ["C", 0.0, 0.1667, 0.0691], ["Si", 0.1667, 0.5, 0.1108], ["Si", 0.3333, 0.8333, 0.1108], ["Si", 0.1667, 1.0, 0.1108], ["Si", 0.3333, 0.3333, 0.1108], ["Si", 0.5, 0.6667, 0.1108], ["Si", 0.5, 0.1667, 0.1108], ["Si", 0.6667, 0.5, 0.1108], ["Si", 0.8333, 0.8333, 0.1108], ["Si", 0.6667, 1.0, 0.1108], ["Si", 0.8333, 0.3333, 0.1108], ["Si", 0.0, 0.6667, 0.1108], ["Si", 0.0, 0.1667, 0.1108], ["C", 0.1667, 0.6667, 0.1247], ["C", 0.3333, 0.0, 0.1247], ["C", 0.1667, 0.1667, 0.1247], ["C", 0.3333, 0.5, 0.1247], ["C", 0.5, 0.8333, 0.1247], ["C", 0.5, 0.3333, 0.1247], ["C", 0.6667, 0.6667, 0.1247], ["C", 0.8333, 0.0, 0.1247], ["C", 0.6667, 0.1667, 0.1247], ["C", 0.8333, 0.5, 0.1247], ["C", 0.0, 0.8333, 0.1247], ["C", 0.0, 0.3333, 0.1247], ["Si", 0.1667, 0.6667, 0.1662], ["Si", 0.3333, 0.0, 0.1662], ["Si", 0.1667, 0.1667, 0.1662], ["Si", 0.3333, 0.5, 0.1662], ["Si", 0.5, 0.8333, 0.1662], ["Si", 0.5, 0.3333, 0.1662], ["Si", 0.6667, 0.6667, 0.1662], ["Si", 0.8333, 0.0, 0.1662], ["Si", 0.6667, 0.1667, 0.1662], ["Si", 0.8333, 0.5, 0.1662], ["Si", 0.0, 0.8333, 0.1662], ["Si", 0.0, 0.3333, 0.1662], ["C", 1.0, 0.5, 0.1799], ["C", 0.1667, 0.8333, 0.1799], ["C", 0.0, 0.0, 0.1799], ["C", 0.1667, 0.3333, 0.1799], ["C", 0.3333, 0.6667, 0.1799], ["C", 0.3333, 0.1667, 0.1799], ["C", 0.5, 0.5, 0.1799], ["C", 0.6667, 0.8333, 0.1799], ["C", 0.5, 1.0, 0.1799], ["C", 0.6667, 0.3333, 0.1799], ["C", 0.8333, 0.6667, 0.1799], ["C", 0.8333, 0.1667, 0.1799], ["Si", 1.0, 0.5, 0.2216], ["Si", 0.1667, 0.8333, 0.2216], ["Si", 0.0, 0.0, 0.2216], ["Si", 0.1667, 0.3333, 0.2216], ["Si", 0.3333, 0.6667, 0.2216], ["Si", 0.3333, 0.1667, 0.2216], ["Si", 0.5, 0.5, 0.2216], ["Si", 0.6667, 0.8333, 0.2216], ["Si", 0.5, 1.0, 0.2216], ["Si", 0.6667, 0.3333, 0.2216], ["Si", 0.8333, 0.6667, 0.2216], ["Si", 0.8333, 0.1667, 0.2216], ["C", 0.1667, 0.6667, 0.2355], ["C", 0.3333, 0.0, 0.2355], ["C", 0.1667, 0.1667, 0.2355], ["C", 0.3333, 0.5, 0.2355], ["C", 0.5, 0.8333, 0.2355], ["C", 0.5, 0.3333, 0.2355], ["C", 0.6667, 0.6667, 0.2355], ["C", 0.8333, 0.0, 0.2355], ["C", 0.6667, 0.1667, 0.2355], ["C", 0.8333, 0.5, 0.2355], ["C", 0.0, 0.8333, 0.2355], ["C", 0.0, 0.3333, 0.2355], ["H", 0.1667, 0.6667, 0.259], ["H", 0.3333, 0.0, 0.259], ["H", 0.1667, 0.1667, 0.259], ["H", 0.3333, 0.5, 0.259], ["H", 0.5, 0.8333, 0.259], ["H", 0.5, 0.3333, 0.259], ["H", 0.6667, 0.6667, 0.259], ["H", 0.8333, 0.0, 0.259], ["H", 0.6667, 0.1667, 0.259], ["H", 0.8333, 0.5, 0.259], ["H", 0.0, 0.8333, 0.259], ["H", 0.0, 0.3333, 0.259], ["O", 0.0628, 0.1394, 0.7268], ["O", 0.3191, 0.6638, 0.9641], ["O", 0.7559, 0.9704, 0.7425], ["Ti", 0.009, 0.8397, 0.6594], ["O", 0.1075, 0.3081, 0.7906], ["O", 0.858, 0.6831, 0.6387], ["O", 0.5199, 0.9893, 0.64], ["O", 0.1652, 0.8268, 0.9651], ["O", 0.3201, 0.4872, 0.6895], ["O", 0.9913, 0.2118, 0.8497], ["O", 0.8331, 0.8624, 0.8587], ["Ta", 0.6503, 0.9615, 0.6654], ["O", 0.8832, 0.7618, 0.6936], ["N", 0.9937, 0.346, 0.6912], ["Ti", 0.6633, 0.7932, 0.7636], ["O", 0.2811, 0.2928, 0.8437], ["Ta", 0.3291, 0.697, 0.8342], ["Ta", 0.6439, 0.3571, 0.8792], ["O", 0.3334, 0.182, 0.6383], ["O", 0.5143, 0.7147, 0.8483], ["O", 0.2553, 0.0144, 0.7459], ["O", 0.4795, 0.649, 0.7472], ["Ta", 0.181, 0.8446, 0.887], ["O", 0.5083, 0.347, 0.9131], ["Ti", 0.3423, 0.327, 0.6604], ["Ti", 0.4884, 0.6268, 0.7071], ["N", 0.8869, 0.3981, 0.8028], ["O", 0.352, 0.8498, 0.7457], ["O", 0.5584, 0.1507, 0.7728], ["Ti", 0.1605, 0.6669, 0.9499], ["N", 0.9884, 0.5006, 0.9624], ["O", 0.6834, 0.8419, 0.9641], ["Ta", 0.2633, 0.4559, 0.7709], ["O", 0.9536, 0.3108, 0.9152], ["O", 0.2213, 0.5171, 0.859], ["Ti", 0.7609, 0.2845, 0.773], ["O", 0.1662, 0.6378, 0.6958], ["O", 0.7932, 0.1351, 0.7921], ["Ti", 0.9401, 0.2581, 0.8125], ["O", 0.8362, 0.0093, 0.6835], ["Ta", 0.6501, 0.5147, 0.9382], ["O", 0.6721, 0.773, 0.8017], ["Ti", 0.839, 0.3652, 0.9366], ["O", 0.6852, 0.6787, 0.9156], ["O", 0.6291, 0.522, 0.8621], ["O", 0.3304, 0.0091, 0.911], ["Ta", 0.1952, 0.8091, 0.7183], ["O", 0.3495, 0.5803, 0.8018], ["O", 0.1607, 0.9143, 0.6907], ["O", 0.3013, 0.6435, 0.639], ["O", 0.1494, 0.3192, 0.9633], ["O", 0.1352, 0.6457, 0.8189], ["Ta", 0.0049, 0.1869, 0.937], ["O", 0.1636, 0.009, 0.8638], ["O", 0.6055, 0.554, 0.7054], ["Ti", 0.2504, 0.1736, 0.7309], ["O", 0.5389, 0.8077, 0.6916], ["O", 0.4895, 0.4792, 0.6398], ["O", 0.4949, 0.2117, 0.8551], ["O", 0.0071, 0.9853, 0.6387], ["Ta", 0.4765, 0.1494, 0.936], ["Ta", 0.8293, 0.838, 0.9405], ["Ta", 0.9831, 0.4754, 0.7248], ["O", 0.351, 0.1725, 0.9635], ["O", 0.9961, 0.4723, 0.6398], ["O", 0.1541, 0.5065, 0.7465], ["O", 0.3325, 0.3363, 0.7547], ["O", 0.8159, 0.4144, 0.8576], ["O", 0.1229, 0.2022, 0.9006], ["Ta", 0.8027, 0.618, 0.7207], ["O", 0.7934, 0.4422, 0.746], ["Ta", 0.8151, 0.319, 0.6665], ["O", 0.5001, 0.0243, 0.9627], ["Ta", 0.9379, 0.5747, 0.8316], ["N", 0.9862, 0.0137, 0.9617], ["O", 0.8834, 0.2751, 0.7427], ["Ta", 0.1697, 0.4898, 0.6654], ["N", 0.8208, 0.6747, 0.9625], ["O", 0.8179, 0.164, 0.639], ["O", 0.8446, 0.1853, 0.963], ["O", 0.4088, 0.8649, 0.8049], ["Ta", 0.8861, 0.1221, 0.7173], ["Ta", 0.6843, 0.7001, 0.841], ["O", 0.6394, 0.2076, 0.9074], ["O", 0.701, 0.148, 0.6899], ["Ti", 0.3129, 0.142, 0.8406], ["O", 0.794, 0.4843, 0.9128], ["O", 0.6866, 0.3319, 0.6389], ["O", 0.3126, 0.8308, 0.8616], ["N", 0.0148, 0.6787, 0.7351], ["O", 0.5081, 0.5006, 0.9652], ["O", 0.6707, 0.8428, 0.6377], ["O", 0.8208, 0.6456, 0.8183], ["O", 0.8628, 0.0055, 0.9114], ["O", 0.3388, 0.2419, 0.697], ["N", 0.1819, 0.34, 0.642], ["Ti", 0.1626, 0.3292, 0.8668], ["Ti", 0.9845, 0.991, 0.8835], ["O", 0.0196, 0.7089, 0.8632], ["O", 0.2946, 0.0562, 0.8051], ["O", 0.0046, 0.8703, 0.9079], ["O", 0.8357, 0.4724, 0.6925], ["O", 0.1479, 0.8209, 0.6382], ["Ta", 0.3834, 0.9834, 0.7779], ["O", 0.1598, 0.6924, 0.9111], ["O", 0.7675, 0.7132, 0.7519], ["N", 0.6641, 0.3376, 0.9611]]}, "definitions": "The barrier for holes is the channel's valence edge less the insulator's, and that for electrons is the insulator's conduction edge less the channel's. By our own rule, the glass's valence edge passes over one filled level for every 20 anions, which in oxides usually puts it 0.2 to 0.7 eV under the highest, and with nitrogen can put it further. Its conduction edge passes over up to as many empty levels that are spread over fewer than ten atoms.", "notes_on_the_results": {"known_limit": "Against 12 measured cases on GaN and SiC, ten of this method's conduction edges were within about 0.8 eV, as often high as low. MgO's was about 3 eV too low, and that of an oxide of Al and Ti 1.5 eV too high. So a change in the barrier for electrons between insulators was no better than predicting none. "}, "run_times": ["r²SCAN and HSE06 on the channel's crystal (8 atoms): 8 s on 16 vCPUs (Intel Xeon).", "melt, quench and vibrations of the glass with PET-MAD, 6 runs (102 atoms): 903 to 2,174 s each on 4 vCPUs (AMD EPYC, Intel Xeon).", "r²SCAN relaxation of the glass in the DFT code, 6 runs (102 atoms): 172 to 841 s each on 16 vCPUs (AMD EPYC, Intel Xeon).", "levels of the glass in the DFT code, once with HSE06 and twice with dielectric-dependent PBE0, 6 runs (102 atoms): 287 to 978 s each on 16 vCPUs (AMD EPYC, Intel Xeon).", "melt and quench of the insulator on the channel with PET-MAD, 10 runs (275 atoms): 921 to 2,234 s each on 16 vCPUs (AMD EPYC, Intel Xeon).", "r²SCAN relaxation of the stack in the DFT code, 10 runs (371 atoms): 203 to 427 s each on 16 vCPUs (AMD EPYC, Intel Xeon)."]}